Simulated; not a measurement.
{"formula": "CaScAu4Ga2", "space_group": "R-3m", "property": "orbital make-up of the electronic states", "method": {"name": "r²SCAN, with Löwdin's projections of the states", "program": "our DFT code", "known_error": "In our tests on 61 crystals, our DFT code and VASP agreed within 0.05 eV on a centre and 1 point on a share nine times in ten, but another choice of orbitals often changes a share by 10 to 60% of itself, and typically moves a centre by 0.1 eV, or by 0.3 for an early metal's d and 0.7 for a metal's p."}, "notes": ["Our DFT code projects the states on free atoms' orbitals, made orthogonal by Löwdin's method, and our own script averages over energy, so counts and shares are approximate.", "A shell's centre is the mean energy of the middle 80% of its filled states, over all its element's atoms, and its marks are the means around their 10% and 90% points. Its count includes its share of the bonds, so a formally empty shell has one too.", "Energies are from the Fermi level, and states are counted down to −12 eV, or −17 for Sc 3d, Ga 4s and Ga 4p. A shell may have gaps between its marks, so its centre is a mean and needn't be a level. Weight in a distant band can pull a mark far out, and the centre too.", "Densities of states are of both spins, and are converged to about 5%, except beside narrow peaks and in dips. Those at the Fermi level are averaged over about 0.1 eV, so beside a steep edge they take in its tail.", "The rest of the states lies in shells that aren't named, such as most elements' outer s, or in no orbital, as between the atoms. Most metals' empty p shells aren't projected on, so their neighbours' counts and shares take in part of that weight.", "The empty d shell of Ca is projected on for the shares, and not for the counts.", "The d shells of Ca and Sc are wide enough to take in part of the neighbours' states, so their weight in the filled states and at the Fermi level can be too high.", "These states are calculated without spin–orbit coupling, which would split Au 5d."], "structure": {"cell": {"a": 4.569, "c": 25.453}, "sites": [["Ca", "3a", 0, 0, 0], ["Sc", "3b", 0, 0, 0.5], ["Au", "6c", 0, 0, 0.125], ["Au", "6c", 0, 0, 0.3922], ["Ga", "6c", 0, 0, 0.2458]], "relaxed_in": "r²SCAN", "starting_structure": "a calculated one from the Alexandria database"}, "values": {"filled_shells": {"Sc 3d": {"electrons_per_atom": 1.9, "centre_eV": -2.96, "lower_mark_eV": -6.5, "upper_mark_eV": -0.3}, "Au 5d": {"electrons_per_atom": 9.6, "centre_eV": -5.01, "lower_mark_eV": -6.1, "upper_mark_eV": -3.7}, "Ga 4s": {"electrons_per_atom": 1.5, "centre_eV": -6.44, "lower_mark_eV": -9.0, "upper_mark_eV": -1.4}, "Ga 4p": {"electrons_per_atom": 2.7, "centre_eV": -3.34, "lower_mark_eV": -6.6, "upper_mark_eV": -0.5}}, "states_at_the_fermi_level_per_eV_per_atom": 0.38, "mean_states_per_eV_per_atom_in_ranges_from_the_fermi_level": {"−1.5 to 0 eV": 0.38, "−0.3 to 0 eV": 0.38, "0 to 0.3 eV": 0.37, "0 to 1.5 eV": 0.38}, "shares_at_the_fermi_level_percent": {"Ga 4p": 30, "Sc 3d": 26, "Au 5d": 11, "Ca 3d": 10, "Ga 4s": 5, "the rest": 19}, "states_at_the_fermi_level_per_eV_per_atom_of_its_element": {"Ca 3d": 0.3, "Sc 3d": 0.78, "Au 5d": 0.081, "Ga 4s": 0.073, "Ga 4p": 0.45}}, "ground_state": {"method": "r²SCAN", "program": "our DFT code", "energy_above_hull_meV_per_atom": 116, "magnetic_order": "none"}, "notes_on_the_results": {"notes": ["Within 1.5 eV of the Fermi level the density of states, per eV and atom and averaged over about 0.1 eV, is highest (0.49) at +1.15 eV. Within 1.5 eV of the Fermi level it is lowest (0.31) at +0.65 eV."]}, "run_times": {"this_property": ["Our DFT code, r²SCAN single point with density of states, 2 runs (8 atoms, 9×9×9 k-mesh, 17×17×17 k-mesh for the density of states): 23 to 30 s each on 16 vCPUs (AMD EPYC).", "Of these, the runs added for the analysis of the shells (methods run: r²SCAN) used 8.0 vCPU-minutes.", "Of these, the runs added for the analysis of the Fermi level (methods run: r²SCAN) used 6.1 vCPU-minutes.", "A calculation may also rest on runs that weren't added for it."]}}